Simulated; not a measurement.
{"formula": "SrLuCuTe3", "space_group": "Cmcm", "property": "band gap", "method": {"name": "HSE06, without phonons or spin–orbit coupling, but for the values that name the coupling", "program": "dft", "known_error": "In our tests on 80 compounds of Cu or Ag, HSE06 missed the measured gap by 0.35 eV on average, and was usually too narrow."}, "notes": ["The change that spin–orbit coupling makes to the gap is from HSE06 made self-consistent with it.", "Coordinates of k are in the reciprocal axes of the conventional cell."], "structure": {"cell": {"a": 4.286, "b": 14.38, "c": 11.127}, "sites": [["Sr", "4c", 0, 0.245, 0.25], ["Lu", "4a", 0, 0, 0], ["Cu", "4c", 0, 0.5303, 0.25], ["Te", "4c", 0, 0.9222, 0.25], ["Te", "8f", 0, 0.3605, 0.5614]], "relaxed_in": "r²SCAN+rVV10", "starting_structure": "a calculated one from the Open Quantum Materials Database"}, "values": {"band_gap_eV": 1.25, "gap_type": "indirect", "valence_top_at": "Γ", "conduction_bottom_at": "zone-boundary point k = (0, 1, 0)", "least_direct_gap_eV": 1.52, "least_direct_gap_at": "zone-boundary point k = (0, 1, 0)", "band_gap_with_spin_orbit_eV": 0.96, "least_direct_gap_with_spin_orbit_eV": 1.31}, "ground_state": {"method": "r²SCAN+rVV10", "program": "dft", "energy_above_hull_meV_per_atom": 0, "band_gap_eV": 0.83, "band_gap_with_spin_orbit_eV": 0.62, "magnetic_order": "none"}, "run_times": {"this_property": ["HSE06 single point with band energies (12 atoms, 81 k-points, bands at 3 k-points): 83 s on 16 vCPUs (Intel Xeon).", "HSE06 single point, 2 runs (12 atoms): 22 s (12 k-points) and 27 s (81 k-points) on 16 vCPUs.", "HSE06+SOC single point (12 atoms, 12 k-points): 1.9 min on 16 vCPUs (Intel Xeon).", "Together these used 65 vCPU-minutes."]}}